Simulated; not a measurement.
{"formula": "LaYPd5Si2", "space_group": "P4/mmm", "property": "optical response and colour of a metal", "method": {"name": "r²SCAN", "program": "dft", "known_error": "In our tests on 21 metals, its reflectance near 633 nm missed the measured one by 4 percentage points in the median, but by 19 to 28 in copper, TiN and AuAl₂, and in an earlier test by 38 in VN."}, "notes": ["The spectrum is that of independent particles, without local fields or spin–orbit coupling. The free electrons' damping isn't calculated, but taken as 0.1 eV. The transitions between bands are smeared by 0.1 eV, and their lifetimes, which would smooth peaks and dips, are left out.", "A reflectance is a flat surface's at normal incidence, and the colour is that of its mirror reflection in daylight. They and ε are means over polarisations. The film is free-standing and has that mean ε, and the sunlight is AM1.5G. The sphere is far smaller than the wavelength, and a value for a range is a mean over photon energy.", "r²SCAN misplaces the f levels of La, so the transitions from or to them are unreliable.", "The lowest plasmon is taken as the first energy at which ε₁ rises through zero with an ε₂ under 2, or under 5 if that zero is sharp. The strongest peak of energy loss can lie far higher. Over 8 eV ε₁ often grazes zero, so the plasmon can be many eV wide, and another zero could have counted. Its energy hasn't been tested against measurement."], "values": {"unscreened_plasma_energy_of_free_electrons_eV": 3.41, "least_unscreened_plasma_energy_over_polarisations_eV": 3.19, "polarisation_of_plasmon_and_onset": "none, as they are those of the mean ε", "lowest_plasmon_eV": 12.83, "interband_onset_eV": null, "reflectance_percent": {"450 nm": 52, "550 nm": 63, "633 nm": 61, "650 nm": 60}, "permittivity_at_633_nm": {"ε1": -2.0, "ε2": 29}, "interband_ε2": {"0.5 eV": 39, "0.75 eV": 48, "1 eV": 30, "1.25 eV": 25, "1.5 eV": 29, "2 eV": 28, "3 eV": 8.7, "5 eV": 7.8}, "plasmonic_quality_−ε1/ε2_at_633_nm": 0.07, "colour_CIELAB": {"L*": 83, "a*": -4, "b*": 9, "C*": 10}, "sunlight_absorbed_by_an_opaque_piece_percent": 42, "daylight_through_a_10_nm_film_percent": 20, "width_of_hyperbolic_range_eV": 0.0, "absorption_of_a_small_sphere_in_water_um2_per_um3": {"400 to 700 nm": 19, "700 to 1350 nm": 4.5}, "mean_interband_ε2_from_800_to_2500_nm": 33}, "structure": {"cell": {"a": 4.205, "c": 9.039}, "sites": [["La", "1a", 0, 0, 0], ["Y", "1b", 0, 0, 0.5], ["Pd", "1c", 0.5, 0.5, 0], ["Pd", "4i", 0, 0.5, 0.2382], ["Si", "2h", 0.5, 0.5, 0.371]], "relaxed_in": "r²SCAN", "starting_structure": "a calculated one from the Alexandria database"}, "ground_state": {"method": "r²SCAN", "program": "dft", "energy_above_hull_meV_per_atom": 37, "magnetic_order": "none"}, "notes_on_the_results": {"notes": ["The free electrons' plasma energy is 3.41 eV (3.5 across c and 3.2 along c). The mean ε₁ first rises through zero at 0.55 eV, but with an ε₂ of 45 that is too damped to count as a plasmon. The lowest zero that is sharp, or has little loss, is the plasmon at 12.83 eV.", "Up to 8 eV, the mean ε₂ of the transitions between bands has local peaks of 29 at 1.8 eV and 11 at 4.5 eV. It is already over 1 at 0.3 eV, the lowest energy that is looked at, so no onset is given. A clear window, in which it stays under 1 just above the plasmon, is looked for only where the plasmon lies under 5 eV.", "Between 0.5 and 5 eV, a small sphere of it in water absorbs with its most prominent peak at 3.64 eV, where its cross-section for each volume is 39 μm² per μm³ and ε is 0.40 + 7.2i. By 5 eV that cross-section has risen further, to 62. The sphere's plasmon needs ε₁ near −3.5 and a small ε₂.", "From 4.54 eV to 5.94 eV, ε₁ is negative for one polarisation and positive for another, and that is the widest of several such stretches. But to count as hyperbolic it has to be larger in size than ε₂ in both, and no such range is 0.05 eV wide. Within that stretch it comes nearest at 4.84 eV, where ε is −3.0 + 8.8i across c and 1.9 + 7.7i along c."]}, "run_times": {"this_property": ["r²SCAN single point with independent-particle optics (9 atoms, 384 k-points, 192-point k-mesh for the optics, 151 bands, k·p interpolation between the k-points): 84 s on 4 vCPUs (AMD EPYC)."]}}